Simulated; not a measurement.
{"formula": "CoRuIr", "space_group": "Cmcm", "property": "altermagnetism and spin splitting", "method": {"name": "r²SCAN", "program": "dft", "known_error": "Its classing of a given order agreed with a second analysis for all 137 antiferromagnets in our tests, so it is as sure as the calculated order and structure."}, "notes": ["The values leave out spin–orbit coupling.", "The remaining notes are on the crystal's structure and ground state.", "r²SCAN puts the magnetic metals Cr, Fe and Co too low in energy beside many of their compounds, so one that has been made can seem unstable, most of all where that element is among its competing phases.", "r²SCAN can give a metal moments that are too large, or that the real one lacks, and can choose the wrong order."], "values": {"is_altermagnet": false, "largest_spin_moment_within_a_sphere_μB": 1.93}, "structure": {"cell": {"a": 2.677, "b": 13.66, "c": 4.261}, "sites": [["Co", "4c", 0, 0.2232, 0.25], ["Ru", "4c", 0, 0.5587, 0.25], ["Ir", "4c", 0, 0.8846, 0.25]], "relaxed_in": "r²SCAN", "starting_structure": "a calculated one from the Alexandria database"}, "ground_state": {"method": "r²SCAN", "program": "dft", "energy_above_hull_meV_per_atom": 86, "magnetic_order": "antiferromagnetic"}, "notes_on_the_results": {"notes": ["In the calculated order, spins are parallel out to 5.35 Å, and opposed in all of the Co–Co pairs at 6.46 Å and in none at 6.57 Å. The real crystal's pattern can be another.", "It isn't an altermagnet, since a translation takes one spin's atoms to the other's, which makes the two spins' bands the same at every k-point. None of the orders that were searched is one."]}}